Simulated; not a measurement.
{"formula": "FePd5Pt6", "space_group": "Immm", "property": "magnetic ground state among collinear orders", "method": {"name": "r²SCAN", "program": "dft", "known_error": "On metals of V to Ni other than oxides and halides in our tests, it told rightly whether a magnet has a net moment or is an antiferromagnet in 82 of 96, made strong magnets' net moments 14% too large on average, and gave moments to 13 of 22 that have no magnetic order. Its competing phases and elements may have used any of our builds. Put on one zero, their energies agreed within 0.13 meV per atom in nine of ten, but about one magnetic run in fifty ended in another state."}, "notes": ["The moments are spins alone, and a site's is that within a sphere whose radius is about 0.4 of its atom's shortest bond.", "A label such as Pd1 counts that element's sites, in the structure's order.", "The values with spin–orbit coupling rest on a further run, with no atom moved and the spins started along c. All the others leave it out.", "Moments that are too large can reverse the polarisation's sign, as they do in iron.", "r²SCAN puts the magnetic metals Cr, Fe and Co too low in energy beside many of their compounds, so one that has been made can seem unstable, most of all where that element is among its competing phases.", "In our tests r²SCAN made most magnetic metals' net moments too large, a few by over half. A weak moment can be several times too large, and even a large one may not be real."], "caution": "Some of these results are doubtful; see the notes after them.", "values": {"magnetic_order": "ferromagnetic", "kind_of_order_is_decided_in_this_method": true, "net_moment_μB_per_formula_unit": 7.01, "magnetisation_T": 0.46, "site_moments_μB": {"Fe": 3.57, "Pd1": 0.24, "Pd2": 0.32, "Pd3": 0.34, "Pt1": 0.38, "Pt2": 0.34}, "spin_polarisation_at_fermi_level_percent": -30, "with_spin_orbit": {"sizes_of_spin_moments_μB": {"Fe": 3.55, "Pd": 0.25, "Pt": 0.29}, "net_spin_moment_μB_per_formula_unit": 6.33}, "without_it_on_the_same_k_points": {"sizes_of_spin_moments_μB": {"Fe": 3.57, "Pd": 0.32, "Pt": 0.35}, "net_spin_moment_μB_per_formula_unit": 7.03}, "list_of_orders": [{"order": "parallel spins", "energy_meV_per_magnetic_atom": 0}, {"order": "spins opposed in none of the Fe–Fe pairs at 3.89 Å and 1/4 at 7.32 Å", "energy_meV_per_magnetic_atom": 26}, {"order": "spins opposed in none of the Fe–Fe pairs at 3.89 Å and all at 7.32 Å", "energy_meV_per_magnetic_atom": 58}, {"order": "spins opposed in none of the Fe–Fe pairs at 3.89 Å and half at 7.32 Å", "energy_meV_per_magnetic_atom": 62}, {"order": "spins opposed in all of the Fe–Fe pairs at 3.89 Å and half at 7.32 Å", "energy_meV_per_magnetic_atom": 116}]}, "structure": {"cell": {"a": 3.885, "b": 7.864, "c": 11.715}, "sites": [["Fe", "2a", 0, 0, 0], ["Pd", "2d", 0.5, 0, 0.5], ["Pd", "4i", 0, 0, 0.3365], ["Pd", "4j", 0.5, 0, 0.165], ["Pt", "4h", 0, 0.2595, 0.5], ["Pt", "8l", 0, 0.2454, 0.1651]], "relaxed_in": "r²SCAN", "starting_structure": "a calculated one from the Alexandria database"}, "ground_state": {"method": "r²SCAN", "program": "dft", "energy_above_hull_meV_per_atom": 7}, "notes_on_the_results": {"notes": ["By their coarse meshes of k-points, the list's energies can be several meV off.", "The polarisation is averaged over about 0.1 eV, and is negative since it favours the minority spin.", "This is the lowest state found from seven collinear starts. The list's distances and energies, per Fe, are from rougher runs with fewer k-points, on the structure relaxed from parallel spins. With the two compared states relaxed and with the full k-points, the best other state of short period (spins opposed in none of the pairs at 3.89 Å and all at 7.32 Å) lies 69 meV per Fe higher. An order that turns over less often, as with two layers up and two down, or unevenly, as with one spin in four, lies closer to parallel spins, at +25 meV per Fe with the full k-points, but isn't counted as the best other state. The list leaves out the state without moments, which lies at +2343."]}}